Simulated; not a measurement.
{"formula": "C4H10Cl2NOP", "space_group": "P2_1/c", "property": "electric field gradients and quadrupole couplings", "method": {"name": "r²SCAN+rVV10", "program": "dft", "known_error": "In our tests on 74 crystals, 83 quadrupole couplings of various elements lay typically 10% from the measured ones, and within 25% four times in five, though small ones can be far off."}, "notes": ["The gradients are for atoms at rest. Vzz is the tensor's principal value of largest size. A coupling is the size of eQVzz/h, for the isotope's tabulated quadrupole moment Q (Stone, IAEA, INDC(NDS)-0833, 2021). A site's number counts its element's sites in the structure's order.", "Our tests had no ²H, and no ¹⁴N in a molecule. Where water or a CH₃, NH₃ or NH₄ group turns, a measured coupling is an average, and can be far smaller.", "The remaining notes are on the crystal's structure and ground state.", "In a crystal of molecules, the gap in r²SCAN+rVV10 was typically 35 to 45% narrower than by G₀W₀ in our tests."], "structure": {"cell": {"a": 8.177, "b": 10.106, "c": 10.807, "beta": 113.36}, "sites": [["C", "4e", 0.1143, 0.099, 0.1289], ["C", "4e", 0.1263, 0.1923, 0.7568], ["C", "4e", 0.2173, 0.1755, 0.2583], ["C", "4e", 0.2329, 0.0938, 0.3813], ["H", "4e", 0.0212, 0.5801, 0.3796], ["H", "4e", -0.0082, 0.2094, 0.7513], ["H", "4e", 0.1068, 0.1557, 0.0407], ["H", "4e", 0.1169, 0.1332, 0.6695], ["H", "4e", 0.1001, 0.0701, 0.376], ["H", "4e", 0.1777, 0.004, 0.1286], ["H", "4e", 0.2007, 0.1356, 0.848], ["H", "4e", 0.303, 0.0011, 0.3847], ["H", "4e", 0.305, 0.1481, 0.4745], ["H", "4e", 0.4221, 0.1905, 0.7583], ["P", "4e", 0.4528, 0.6116, 0.2415], ["O", "4e", 0.4856, 0.0301, 0.7318], ["N", "4e", 0.3991, 0.2108, 0.2665], ["Cl", "4e", 0.2169, 0.6725, 0.098], ["Cl", "4e", 0.4082, 0.6538, 0.4096]], "relaxed_in": "r²SCAN+rVV10", "starting_structure": "a measured one from the Crystallography Open Database"}, "values": {"sites": {"C1": {"Vzz_1e21_V_per_m2": 0.62, "asymmetry": 0.33}, "C2": {"Vzz_1e21_V_per_m2": 0.71, "asymmetry": 0.16}, "C3": {"Vzz_1e21_V_per_m2": 3.72, "asymmetry": 0.04}, "C4": {"Vzz_1e21_V_per_m2": 0.78, "asymmetry": 0.21}, "H1": {"Vzz_1e21_V_per_m2": 2.79, "asymmetry": 0.03, "isotope": "2H", "quadrupole_coupling_size_MHz": 0.193, "highest_NQR_line_MHz": 0.146}, "H2": {"Vzz_1e21_V_per_m2": 2.79, "asymmetry": 0.03, "isotope": "2H", "quadrupole_coupling_size_MHz": 0.193, "highest_NQR_line_MHz": 0.146}, "H3": {"Vzz_1e21_V_per_m2": 2.79, "asymmetry": 0.02, "isotope": "2H", "quadrupole_coupling_size_MHz": 0.193, "highest_NQR_line_MHz": 0.146}, "H4": {"Vzz_1e21_V_per_m2": 2.77, "asymmetry": 0.03, "isotope": "2H", "quadrupole_coupling_size_MHz": 0.191, "highest_NQR_line_MHz": 0.145}, "H5": {"Vzz_1e21_V_per_m2": 2.81, "asymmetry": 0.03, "isotope": "2H", "quadrupole_coupling_size_MHz": 0.194, "highest_NQR_line_MHz": 0.147}, "H6": {"Vzz_1e21_V_per_m2": 2.76, "asymmetry": 0.02, "isotope": "2H", "quadrupole_coupling_size_MHz": 0.191, "highest_NQR_line_MHz": 0.144}, "H7": {"Vzz_1e21_V_per_m2": 2.77, "asymmetry": 0.02, "isotope": "2H", "quadrupole_coupling_size_MHz": 0.191, "highest_NQR_line_MHz": 0.145}, "H8": {"Vzz_1e21_V_per_m2": 2.77, "asymmetry": 0.03, "isotope": "2H", "quadrupole_coupling_size_MHz": 0.191, "highest_NQR_line_MHz": 0.145}, "H9": {"Vzz_1e21_V_per_m2": 2.79, "asymmetry": 0.03, "isotope": "2H", "quadrupole_coupling_size_MHz": 0.193, "highest_NQR_line_MHz": 0.146}, "H10": {"Vzz_1e21_V_per_m2": 2.93, "asymmetry": 0.23, "isotope": "2H", "quadrupole_coupling_size_MHz": 0.203, "highest_NQR_line_MHz": 0.164}, "P": {"Vzz_1e21_V_per_m2": -7.18, "asymmetry": 0.49}, "O": {"Vzz_1e21_V_per_m2": 8.12, "asymmetry": 0.09, "isotope": "17O", "quadrupole_coupling_size_MHz": 5.03, "highest_NQR_line_MHz": 1.51}, "N": {"Vzz_1e21_V_per_m2": -9.18, "asymmetry": 0.36, "isotope": "14N", "quadrupole_coupling_size_MHz": 4.54, "highest_NQR_line_MHz": 3.81}, "Cl1": {"Vzz_1e21_V_per_m2": 26.9, "asymmetry": 0.06, "Vzz_axis": "towards a neighbouring P", "isotope": "35Cl", "quadrupole_coupling_size_MHz": 53.2, "highest_NQR_line_MHz": 26.6}, "Cl2": {"Vzz_1e21_V_per_m2": 26.8, "asymmetry": 0.0, "Vzz_axis": "towards a neighbouring P", "isotope": "35Cl", "quadrupole_coupling_size_MHz": 52.9, "highest_NQR_line_MHz": 26.5}}}, "ground_state": {"method": "r²SCAN+rVV10", "program": "dft", "energy_above_hull_meV_per_atom": 101, "magnetic_order": "none"}, "notes_on_the_results": {"notes": ["By Löwdin's projections, Cl1's p orbital along the axis of Vzz holds 1.45 electrons, and the two across it 1.92 each on average; Cl2's p orbital along the axis of Vzz holds 1.45 electrons, and the two across it 1.92 each on average. These counts move charge from anions to cations, so they compare only between sites with like neighbours, and to about 0.03 electron. In our tests such counts followed large changes of a gradient, but not always those of about 10%.", "The remaining notes are on the crystal's structure and ground state.", "Its volume ends 6% smaller than in the measured structure from which it began. The calculation leaves out thermal and zero-point expansion."]}, "run_times": {"this_property": ["r²SCAN+rVV10 single point with electric field gradients (76 atoms, 48 k-points): 24 s on 16 vCPUs (AMD EPYC).", "r²SCAN+rVV10 single point (76 atoms, 48 k-points): 36 s on 16 vCPUs (AMD EPYC).", "Together these used 16 vCPU-minutes."]}}